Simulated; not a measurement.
{"formula": "CsRbB2Cl8", "space_group": "P-3", "property": "refractive index and optical absorption", "method": {"name": "r²SCAN+rVV10 by independent particles, moved to HSE06's gap, without excitons, local fields, phonons or spin–orbit coupling", "program": "dft", "known_error": "In our tests on 54 crystals with direct gaps over 1.2 eV, it missed the refractive index measured below the gap by 3% on average, while Abbe numbers were about a quarter too high, and absorption near the edge was often only half the measured."}, "notes": ["The onsets rest on HSE06's gap, which is too narrow in such halides, and leave out excitons, which lower a real edge and so take back part of that error. In our tests on five, that gap lay from 1.5 eV under the measured edge of absorption to 0.3 above it.", "The remaining notes are on the crystal's structure and ground state.", "The gap of a halide in r²SCAN+rVV10 is typically 25 to 35% too narrow, by our tests."], "structure": {"cell": {"a": 6.254, "c": 9.726}, "sites": [["Cs", "1a", 0, 0, 0], ["Rb", "1b", 0, 0, 0.5], ["B", "2d", "1/3", "2/3", 0.2247], ["Cl", "2d", "1/3", "2/3", 0.0342], ["Cl", "6g", 0.0265, 0.4214, 0.2876]], "relaxed_in": "r²SCAN+rVV10", "starting_structure": "a calculated one from the Alexandria database"}, "values": {"refractive_index_at_long_wavelengths": 1.65, "electronic_permittivity": 2.72, "refractive_index_at_589_nm": 1.67, "refractive_index_at_589_nm_by_polarisation": {"across c": 1.67, "along c": 1.66}, "birefringence_at_long_wavelengths": 0.008, "birefringence_at_589_nm": 0.008, "abbe_number": 54, "onset_of_direct_absorption_at_1_per_μm_eV": 7.62, "onset_above_band_gap_eV": 0.35, "onset_of_direct_absorption_at_10_per_μm_eV": 7.78, "direct_absorption_at_589_nm_per_μm": 0, "efficiency_of_an_ideal_solar_cell_0.5_μm_thick_by_direct_absorption_percent": 0.0}, "ground_state": {"method": "r²SCAN+rVV10", "program": "dft", "energy_above_hull_meV_per_atom": 19, "magnetic_order": "none"}, "notes_on_the_results": {"notes": ["Every transition is moved up by 0.82 eV, which makes the least direct gap 7.28 eV, as in HSE06. That is also its band gap.", "The transition across r²SCAN+rVV10's least direct gap, at Γ, is weak: its Kane energy 2|p|²/m is 0.03 eV, as a mean over polarisations (0.04 across c and 0.00 along c). That is summed over the 2 transitions within about 0.03 eV of the lowest. The first transition at that point whose mean Kane energy is 1 eV or more lies 0.33 eV higher.", "Direct absorption that is under 1 per μm, but can still matter in a thick piece, begins at the least direct gap of 7.28 eV.", "The polarisations' onsets lie close together: their spread, from where one reaches 1 per μm to where all do, is 0.06 eV.", "Up to 14 eV, the mean ε₂, smoothed by 0.1 eV, has peaks of 3.5 at 8.7 eV, 4.1 at 10.2 eV, 4.4 at 11.2 eV and 3.5 at 13.0 eV."]}, "run_times": {"this_property": ["HSE06 single point with band energies (12 atoms, 18 k-points, bands at 5 k-points): 20 s on 16 vCPUs (Intel Xeon).", "r²SCAN+rVV10 single point with independent-particle optics (12 atoms, 75 k-points, 104 bands, k·p interpolation between the k-points): 82 s on 4 vCPUs (Intel Xeon).", "r²SCAN+rVV10 single point with independent-particle optics (12 atoms, 75 k-points, 1 k-point for the optics, 37 empty bands): 12 s on 4 vCPUs (AMD EPYC).", "Together these used 12 vCPU-minutes."]}}